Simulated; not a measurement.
{"series": "A free film of a compound in the phase tetragonal (P4₂/nmc) with (100) faces, 8 layers of cations thick, at its crystal's own lattice, with 1 × (NH3 taken up) on each face of the cell", "what_changes": "the compound", "about": "These values are gathered from the members' own records, and the series may have further members that aren't given here. A pair of members is compared in the methods that have both. The methods disagree on it if two put it in opposite orders, each by more than any stated margin, and it's otherwise too close to tell if one is within that margin. Signs are counted likewise. A percentage is null where the mean size is within the margin. Agreement between methods doesn't show that they're right.", "quantities": [{"quantity": "the mean surface energy of its two faces, against free NH3 at 0 K, in J/m²", "methods_and_checks": ["Single points, in VASP unless another code is named, on r²SCAN+rVV10 structures that the learned potential PET-MAD searched, at 0 K with static nuclei. One-shot HSE06 is HSE06's energy and levels on r²SCAN+rVV10's orbitals, without self-consistency. r²SCAN+rVV10's adsorption energies of water, with no vibrations, against 10 heats measured on oxides' powders: 39% off on average (our mark is 25%), and 10 are too large in size; the changes between them are 59% off (mark 50%), and 26 of 33 go the right way. This missed our marks. r²SCAN+rVV10's adsorption energies of water and ammonia, with no vibrations, against 6 from thermal desorption off single faces of TiO2 and MgO: 24% off on average (our mark is 25%), and 5 are too large in size; the changes between them are 40% off (mark 50%), and 6 of 6 go the right way. This met our marks. r²SCAN+rVV10's surface energies with water, against 7 measured on powders: 62% off on average (our mark is 25%), and 0 are too large in size; the changes between them are 92% off (mark 50%), and 13 of 17 go the right way. This missed our marks. A search with twice the effort, from another seed, found a lower form, by over 0.02 J/m², in 3 of 34 films with an ending or moved ions that keep their phase. The largest gain was 0.09 J/m², or 8% of their mean surface energy. The records give the forms so found, but a film with no such start may have missed as much."], "members": [{"member": "HfO2", "note": "A film that we count as having left this phase is 0.14 J/m² lower in r²SCAN+rVV10. Any faces with which it leaves its phase are passed over, so its faces needn't be those that it has at other thicknesses.", "r²SCAN+rVV10": 1.224, "r²SCAN": 1.028, "PBEsol": 0.925, "LDA": 0.995, "one-shot HSE06": 0.929}, {"member": "ZrO2", "note": "A film that we count as having left this phase is 0.14 J/m² lower in r²SCAN+rVV10. Any faces with which it leaves its phase are passed over, so its faces needn't be those that it has at other thicknesses.", "r²SCAN+rVV10": 1.219, "r²SCAN": 1.042, "PBEsol": 0.936, "LDA": 1.014, "one-shot HSE06": 0.954}, {"member": "Hf0.5Zr0.5O2", "note": "A film that we count as having left this phase is 0.09 J/m² lower in r²SCAN+rVV10. The bare film that its change counts from is only metastable, 0.30 J/m² over one that has left the phase, in r²SCAN+rVV10.", "r²SCAN+rVV10": 1.174, "r²SCAN": 0.99, "PBEsol": 0.895, "LDA": 0.964, "one-shot HSE06": 0.905}], "agreement": {"margin": 0.02, "all methods": {"on_each_member's_sign": {"agree": 3, "disagree": 0}, "on_each_pair's_order": {"agree": 2, "disagree": 0, "too_close_to_tell": 1}}, "r²SCAN against r²SCAN+rVV10": {"on_each_member's_sign": {"agree": 3, "disagree": 0}, "on_each_pair's_order": {"agree": 2, "disagree": 0, "too_close_to_tell": 1}, "mean_difference": -0.186, "mean_absolute_difference_as_percent_of_the_mean_size": 15.4, "mean_absolute_difference_in_changes_between_members_as_percent_of_their_mean_size": 38.0}, "PBEsol against r²SCAN+rVV10": {"on_each_member's_sign": {"agree": 3, "disagree": 0}, "on_each_pair's_order": {"agree": 2, "disagree": 0, "too_close_to_tell": 1}, "mean_difference": -0.287, "mean_absolute_difference_as_percent_of_the_mean_size": 23.8, "mean_absolute_difference_in_changes_between_members_as_percent_of_their_mean_size": 40.0}, "LDA against r²SCAN+rVV10": {"on_each_member's_sign": {"agree": 3, "disagree": 0}, "on_each_pair's_order": {"agree": 2, "disagree": 0, "too_close_to_tell": 1}, "mean_difference": -0.215, "mean_absolute_difference_as_percent_of_the_mean_size": 17.8, "mean_absolute_difference_in_changes_between_members_as_percent_of_their_mean_size": 48.0}, "one-shot HSE06 against r²SCAN+rVV10": {"on_each_member's_sign": {"agree": 3, "disagree": 0}, "on_each_pair's_order": {"agree": 2, "disagree": 0, "too_close_to_tell": 1}, "mean_difference": -0.276, "mean_absolute_difference_as_percent_of_the_mean_size": 22.9, "mean_absolute_difference_in_changes_between_members_as_percent_of_their_mean_size": 60.0}}}, {"quantity": "the film's energy over the compound's usual crystal, against free NH3 at 0 K, in meV per cation", "methods_and_checks": ["Single points, in VASP unless another code is named, on r²SCAN+rVV10 structures that the learned potential PET-MAD searched, at 0 K with static nuclei. One-shot HSE06 is HSE06's energy and levels on r²SCAN+rVV10's orbitals, without self-consistency. r²SCAN+rVV10's adsorption energies of water, with no vibrations, against 10 heats measured on oxides' powders: 39% off on average (our mark is 25%), and 10 are too large in size; the changes between them are 59% off (mark 50%), and 26 of 33 go the right way. This missed our marks. r²SCAN+rVV10's adsorption energies of water and ammonia, with no vibrations, against 6 from thermal desorption off single faces of TiO2 and MgO: 24% off on average (our mark is 25%), and 5 are too large in size; the changes between them are 40% off (mark 50%), and 6 of 6 go the right way. This met our marks. r²SCAN+rVV10's surface energies with water, against 7 measured on powders: 62% off on average (our mark is 25%), and 0 are too large in size; the changes between them are 92% off (mark 50%), and 13 of 17 go the right way. This missed our marks. A search with twice the effort, from another seed, found a lower form, by over 0.02 J/m², in 3 of 34 films with an ending or moved ions that keep their phase. The largest gain was 0.09 J/m², or 8% of their mean surface energy. The records give the forms so found, but a film with no such start may have missed as much."], "members": [{"member": "HfO2", "note": "A film that we count as having left this phase is 0.14 J/m² lower in r²SCAN+rVV10. Any faces with which it leaves its phase are passed over, so its faces needn't be those that it has at other thicknesses.", "r²SCAN+rVV10": 478.8, "r²SCAN": 442.5, "PBEsol": 400.2, "LDA": 399.9, "one-shot HSE06": 421.9}, {"member": "ZrO2", "note": "A film that we count as having left this phase is 0.14 J/m² lower in r²SCAN+rVV10. Any faces with which it leaves its phase are passed over, so its faces needn't be those that it has at other thicknesses.", "r²SCAN+rVV10": 416.7, "r²SCAN": 383.8, "PBEsol": 351.9, "LDA": 350.6, "one-shot HSE06": 375.1}, {"member": "Hf0.5Zr0.5O2", "note": "A film that we count as having left this phase is 0.09 J/m² lower in r²SCAN+rVV10. The bare film that its change counts from is only metastable, 0.30 J/m² over one that has left the phase, in r²SCAN+rVV10.", "r²SCAN+rVV10": 434.4, "r²SCAN": 400.1, "PBEsol": 365.7, "LDA": 363.5, "one-shot HSE06": 387.4}], "agreement": {"margin": 3.0, "all methods": {"on_each_member's_sign": {"agree": 3, "disagree": 0}, "on_each_pair's_order": {"agree": 3, "disagree": 0}}, "r²SCAN against r²SCAN+rVV10": {"on_each_member's_sign": {"agree": 3, "disagree": 0}, "on_each_pair's_order": {"agree": 3, "disagree": 0}, "mean_difference": -34.5, "mean_absolute_difference_as_percent_of_the_mean_size": 7.8, "mean_absolute_difference_in_changes_between_members_as_percent_of_their_mean_size": 5.5}, "PBEsol against r²SCAN+rVV10": {"on_each_member's_sign": {"agree": 3, "disagree": 0}, "on_each_pair's_order": {"agree": 3, "disagree": 0}, "mean_difference": -70.7, "mean_absolute_difference_as_percent_of_the_mean_size": 15.9, "mean_absolute_difference_in_changes_between_members_as_percent_of_their_mean_size": 22.2}, "LDA against r²SCAN+rVV10": {"on_each_member's_sign": {"agree": 3, "disagree": 0}, "on_each_pair's_order": {"agree": 3, "disagree": 0}, "mean_difference": -72.0, "mean_absolute_difference_as_percent_of_the_mean_size": 16.2, "mean_absolute_difference_in_changes_between_members_as_percent_of_their_mean_size": 20.6}, "one-shot HSE06 against r²SCAN+rVV10": {"on_each_member's_sign": {"agree": 3, "disagree": 0}, "on_each_pair's_order": {"agree": 3, "disagree": 0}, "mean_difference": -48.5, "mean_absolute_difference_as_percent_of_the_mean_size": 10.9, "mean_absolute_difference_in_changes_between_members_as_percent_of_their_mean_size": 24.6}}}, {"quantity": "the film's gap, in eV", "methods_and_checks": ["Single points, in VASP unless another code is named, on r²SCAN+rVV10 structures that the learned potential PET-MAD searched, at 0 K with static nuclei. One-shot HSE06 is HSE06's energy and levels on r²SCAN+rVV10's orbitals, without self-consistency. The crystals' ionisation energies in HSE06, one-shot or self-consistent, against 9 from photoemission on oxides and GaN: 7% off on average (our mark is 10%), and 3 are too large in size; the changes between them are 71% off (mark 50%), and 24 of 27 go the right way. This missed our marks. A search with twice the effort, from another seed, found a lower form, by over 0.02 J/m², in 3 of 34 films with an ending or moved ions that keep their phase. The largest gain was 0.09 J/m², or 8% of their mean surface energy. The records give the forms so found, but a film with no such start may have missed as much. With hydrogen on the faces, the levels depend on which of several nearly tied arrangements is lowest. In 33 of our first 94 watered films with several forms, those within 0.1 eV of each other differed by over 0.5 eV in the vacuum's step, and by up to 1.9 eV, or 30% of an ionisation energy. One-shot gaps are wider than self-consistent ones by 10% in TiO2, 32% in CeO2, and within 5% of them in our other compounds that had both."], "members": [{"member": "HfO2", "note": "A film that we count as having left this phase is 0.14 J/m² lower in r²SCAN+rVV10. Any faces with which it leaves its phase are passed over, so its faces needn't be those that it has at other thicknesses.", "r²SCAN+rVV10": 4.28, "one-shot HSE06": 5.28}, {"member": "ZrO2", "note": "A film that we count as having left this phase is 0.14 J/m² lower in r²SCAN+rVV10. Any faces with which it leaves its phase are passed over, so its faces needn't be those that it has at other thicknesses.", "r²SCAN+rVV10": 3.92, "one-shot HSE06": 5.07}, {"member": "Hf0.5Zr0.5O2", "note": "A film that we count as having left this phase is 0.09 J/m² lower in r²SCAN+rVV10. The bare film that its change counts from is only metastable, 0.30 J/m² over one that has left the phase, in r²SCAN+rVV10.", "r²SCAN+rVV10": 4.05, "one-shot HSE06": 5.16}], "agreement": {"margin": 0.05, "one-shot HSE06 against r²SCAN+rVV10": {"on_each_member's_sign": {"agree": 3, "disagree": 0}, "on_each_pair's_order": {"agree": 3, "disagree": 0}, "mean_difference": 1.09, "mean_absolute_difference_as_percent_of_the_mean_size": 26.6, "mean_absolute_difference_in_changes_between_members_as_percent_of_their_mean_size": 41.7}}}, {"quantity": "the crystal's ionisation energy through the film's faces, as their mean, in eV", "methods_and_checks": ["Single points, in VASP unless another code is named, on r²SCAN+rVV10 structures that the learned potential PET-MAD searched, at 0 K with static nuclei. One-shot HSE06 is HSE06's energy and levels on r²SCAN+rVV10's orbitals, without self-consistency. The crystals' ionisation energies in HSE06, one-shot or self-consistent, against 9 from photoemission on oxides and GaN: 7% off on average (our mark is 10%), and 3 are too large in size; the changes between them are 71% off (mark 50%), and 24 of 27 go the right way. This missed our marks. A search with twice the effort, from another seed, found a lower form, by over 0.02 J/m², in 3 of 34 films with an ending or moved ions that keep their phase. The largest gain was 0.09 J/m², or 8% of their mean surface energy. The records give the forms so found, but a film with no such start may have missed as much. With hydrogen on the faces, the levels depend on which of several nearly tied arrangements is lowest. In 33 of our first 94 watered films with several forms, those within 0.1 eV of each other differed by over 0.5 eV in the vacuum's step, and by up to 1.9 eV, or 30% of an ionisation energy. One-shot gaps are wider than self-consistent ones by 10% in TiO2, 32% in CeO2, and within 5% of them in our other compounds that had both."], "members": [{"member": "HfO2", "note": "A film that we count as having left this phase is 0.14 J/m² lower in r²SCAN+rVV10. Any faces with which it leaves its phase are passed over, so its faces needn't be those that it has at other thicknesses.", "r²SCAN+rVV10": 6.28, "one-shot HSE06": 6.99}, {"member": "ZrO2", "note": "A film that we count as having left this phase is 0.14 J/m² lower in r²SCAN+rVV10. Any faces with which it leaves its phase are passed over, so its faces needn't be those that it has at other thicknesses.", "r²SCAN+rVV10": 6.33, "one-shot HSE06": 7.04}, {"member": "Hf0.5Zr0.5O2", "note": "A film that we count as having left this phase is 0.09 J/m² lower in r²SCAN+rVV10. The bare film that its change counts from is only metastable, 0.30 J/m² over one that has left the phase, in r²SCAN+rVV10.", "r²SCAN+rVV10": 6.34, "one-shot HSE06": 7.04}], "agreement": {"margin": 0.05, "one-shot HSE06 against r²SCAN+rVV10": {"on_each_member's_sign": {"agree": 3, "disagree": 0}, "on_each_pair's_order": {"agree": 0, "disagree": 0, "too_close_to_tell": 3}, "mean_difference": 0.707, "mean_absolute_difference_as_percent_of_the_mean_size": 11.2, "mean_absolute_difference_in_changes_between_members_as_percent_of_their_mean_size": null}}}, {"quantity": "the mean surface stress, in N/m", "methods_and_checks": ["Single points, in VASP unless another code is named, on r²SCAN+rVV10 structures that the learned potential PET-MAD searched, at 0 K with static nuclei. One-shot HSE06 is HSE06's energy and levels on r²SCAN+rVV10's orbitals, without self-consistency. It hasn't been checked against measurements. A search with twice the effort, from another seed, found a lower form, by over 0.02 J/m², in 3 of 34 films with an ending or moved ions that keep their phase. The largest gain was 0.09 J/m², or 8% of their mean surface energy. The records give the forms so found, but a film with no such start may have missed as much."], "members": [{"member": "HfO2", "note": "A film that we count as having left this phase is 0.14 J/m² lower in r²SCAN+rVV10. Any faces with which it leaves its phase are passed over, so its faces needn't be those that it has at other thicknesses.", "r²SCAN+rVV10": -0.51}, {"member": "ZrO2", "note": "A film that we count as having left this phase is 0.14 J/m² lower in r²SCAN+rVV10. Any faces with which it leaves its phase are passed over, so its faces needn't be those that it has at other thicknesses.", "r²SCAN+rVV10": 0.07}, {"member": "Hf0.5Zr0.5O2", "note": "A film that we count as having left this phase is 0.09 J/m² lower in r²SCAN+rVV10. The bare film that its change counts from is only metastable, 0.30 J/m² over one that has left the phase, in r²SCAN+rVV10.", "r²SCAN+rVV10": -0.07}]}]}